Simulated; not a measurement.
{"formula": "HfTi3Sn2C2", "space_group": "P3m1", "property": "Mössbauer parameters", "of": {"nucleus": "119Sn"}, "method": {"name": "r²SCAN", "program": "dft", "known_error": "In our tests its isomer shifts missed 27 measured ones by 0.12 mm/s on average, and its splittings were typically a quarter off, and too large for tin(II)."}, "notes": ["The parameters are for atoms at rest. Velocities are for the γ ray of 23.87 keV. The splitting has the sign of eQVzz, for the excited level's tabulated quadrupole moment Q of −132 mb (Stone, IAEA, INDC(NDS)-0833, 2021). A site's number counts its element's sites in the structure's order.", "The isomer shift is against CaSnO₃ or SnO₂, from the density at the nucleus by a straight line that is fitted to the measured shifts of 27 sites. How well it ranks similar crystals hasn't been tested.", "Spin–orbit coupling is left out, which can move the gradients at and beside Hf and Sn. In our tests it moved some heavy elements' by next to nothing, and Bi's in Bi₂Se₃ by over half."], "values": {"sites": {"Sn1": {"isomer_shift_mm_per_s": 2.05, "quadrupole_splitting_mm_per_s": 2.5, "Vzz_1e21_V_per_m2": -30.1, "asymmetry": 0, "Vzz_axis": "along c"}, "Sn2": {"isomer_shift_mm_per_s": 2.02, "quadrupole_splitting_mm_per_s": 2.35, "Vzz_1e21_V_per_m2": -28.4, "asymmetry": 0, "Vzz_axis": "along c"}}, "mean_isomer_shift_mm_per_s": 2.04}, "structure": {"cell": {"a": 3.209, "c": 13.924}, "sites": [["Hf", "1a", 0, 0, 0], ["Ti", "1a", 0, 0, 0.3408], ["Ti", "1b", "1/3", "2/3", 0.4984], ["Ti", "1b", "1/3", "2/3", 0.8304], ["Sn", "1a", 0, 0, 0.6646], ["Sn", "1b", "1/3", "2/3", 0.1757], ["C", "1c", "2/3", "1/3", 0.4197], ["C", "1c", "2/3", "1/3", 0.9088]], "relaxed_in": "r²SCAN", "starting_structure": "a calculated one from the Open Quantum Materials Database"}, "ground_state": {"method": "r²SCAN", "program": "dft", "energy_above_hull_meV_per_atom": 16, "magnetic_order": "none"}, "notes_on_the_results": {"notes": ["By Löwdin's projections, Sn1's valence shell holds 1.47 s and 2.93 p electrons, of which the p orbital along the axis of Vzz holds 1.26 electrons, and the two across it 0.83 each on average; Sn2's valence shell holds 1.42 s and 2.88 p electrons, of which the p orbital along the axis of Vzz holds 1.22 electrons, and the two across it 0.83 each on average. These counts move charge from anions to cations, so they compare only between sites with like neighbours, and to about 0.03 electron. In our tests such counts followed large changes of a gradient, but not always those of about 10%. In a few test crystals an s electron was worth about +3.6 mm/s of shift, and a p electron −0.4."]}, "run_times": {"this_property": ["r²SCAN single point with electric field gradients, 2 runs (8 atoms): 21 s (1,800 k-points) and 28 s (3,528 k-points) on 16 vCPUs (AMD EPYC).", "r²SCAN single point (8 atoms, 900 k-points): 35 s on 4 vCPUs (AMD EPYC).", "Together these used 15 vCPU-minutes."]}}